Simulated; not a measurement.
{"formula": "Rb2MnSe2S", "space_group": "P-1", "property": "magnetic ground state among collinear orders", "method": {"name": "r²SCAN+rVV10", "program": "dft", "known_error": "On insulators without a U in our tests, it told rightly whether a magnet has a net moment or is an antiferromagnet in 124 of 135, missed measured ordered moments by 0.4 μB on average, and gave an order to 9 of 22 that really have none. Its competing phases and elements may have used any of our builds. Put on one zero, their energies agreed within 0.13 meV per atom in nine of ten, but about one magnetic run in fifty ended in another state."}, "notes": ["The moments are spins alone, and a site's is that within a sphere whose radius is about 0.4 of its atom's shortest bond.", "A label such as Se1 counts that element's sites, in the structure's order.", "Without a U, the gap in r²SCAN+rVV10 of a compound with moments on an open d shell can be several times too narrow."], "caution": "Some of these results are doubtful; see the notes after them.", "structure": {"cell": {"a": 6.93, "b": 7.171, "c": 8.961, "alpha": 70.94, "beta": 70.11, "gamma": 66.74}, "sites": [["Rb", "2i", 0.0853, 0.1819, 0.1487], ["Rb", "2i", 0.3428, 0.5507, 0.3206], ["Mn", "2i", 0.3858, 0.0427, 0.6647], ["Se", "2i", 0.1675, 0.3508, 0.7346], ["Se", "2i", 0.3872, 0.8207, 0.9119], ["S", "2i", 0.2929, 0.9487, 0.4928]], "relaxed_in": "r²SCAN+rVV10", "starting_structure": "a calculated one from the Open Quantum Materials Database"}, "values": {"magnetic_order": "antiferromagnetic", "kind_of_order_is_decided_in_this_method": true, "net_moment_μB_per_formula_unit": 0.0, "site_moments_μB": {"Mn": [2.74, -2.74], "Se1": [0.06, -0.06], "Se2": [0.08, -0.08]}, "list_of_orders": [{"order": "the ground state's order (spins opposed in all of the Mn–Mn pairs at 2.97 Å, none at 6.50 Å, none at 6.58 Å and none at 6.83 Å)", "energy_meV_per_magnetic_atom": -62}, {"order": "spins opposed in all of the Mn–Mn pairs at 2.97 Å, none at 6.50 Å, none at 6.58 Å and all at 6.83 Å", "energy_meV_per_magnetic_atom": -61}, {"order": "spins opposed in all of the Mn–Mn pairs at 2.97 Å, all at 6.50 Å, none at 6.58 Å and none at 6.83 Å", "energy_meV_per_magnetic_atom": -58}, {"order": "spins opposed in all of the Mn–Mn pairs at 2.97 Å, all at 6.50 Å, all at 6.58 Å and all at 6.83 Å", "energy_meV_per_magnetic_atom": -51}, {"order": "parallel spins", "energy_meV_per_magnetic_atom": 0}]}, "ground_state": {"method": "r²SCAN+rVV10", "program": "dft", "energy_above_hull_meV_per_atom": 113}, "notes_on_the_results": {"notes": ["By their coarse meshes of k-points, the list's energies can be several meV off.", "Spins are opposed in all of the Mn–Mn pairs at 2.97 Å. The spins form (011) layers 2.4 to 3.3 Å apart, two up and two down.", "This is the lowest state found from 30 collinear starts. The list's distances and energies, per Mn, are from rougher runs with fewer k-points, on one structure close to the final one. With the two compared states relaxed and with the full k-points, this state lies 31 meV per Mn below parallel spins. The list leaves out further states, from +7.5 up. In the list, the state at 0 is a metal."]}}